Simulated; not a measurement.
{"formula": "La3B2N4", "space_group": "Immm", "property": "pair of antisites", "of": {"defect": "B and La on each other's sites", "ends_as": "another defect, in which an exchanged atom lies far from the site that it was given", "charge": 0}, "method": {"name": "r²SCAN supercell, relaxed in a fixed cell", "program": "dft", "known_error": "It wasn't checked against measurement; in our tests larger cells changed it by up to 0.52 eV, and may change it by more where the two atoms aren't neighbours or leave their sites."}, "notes": ["Two nearby atoms of unlike elements, from among B and La, were exchanged in a supercell of 72 atoms that repeats every 9.7 Å, and all atoms were relaxed in the fixed cell.", "An element's sites are numbered in the order in which the structure lists them."], "caution": "Some of these results are doubtful; see the notes after them.", "values": {"energy_to_exchange_two_nearby_atoms_eV": 8.33}, "structure": {"cell": {"a": 3.632, "b": 6.418, "c": 11.003}, "sites": [["La", "2a", 0, 0, 0], ["La", "4j", 0.5, 0, 0.2993], ["B", "4h", 0, 0.1417, 0.5], ["N", "8l", 0, 0.2542, 0.3829]], "relaxed_in": "r²SCAN", "starting_structure": "a calculated one from the Materials Project"}, "ground_state": {"method": "r²SCAN", "program": "dft", "energy_above_hull_meV_per_atom": 0, "magnetic_order": "none"}, "notes_on_the_results": {"notes": ["The cheapest pair that stays exchanged is B–La1 (4.50 Å), whose exchange takes 8.33 eV.", "The exchanged La ends 0.9 Å and the exchanged B ends 1.5 Å from the site that it was given, so the energy is that of what the swap turns into, and not of a plain pair of antisites. The distances that shorten by 0.4 Å or more, to under 3.6 Å, are 2 B–N from 2.73 to 1.56 Å, 2 B–La from 3.63 to 2.95 Å, 2 B–B from 2.93 to 1.74 Å, 2 B–La from 3.90 to 3.08 Å, 2 La–N from 3.92 to 3.05 Å, 1 B–La from 4.06 to 3.30 Å and 6 more, which may include new bonds. In all, 2 B and 1 La move by 0.9 to 1.5 Å.", "One La lies 6.6 Å away, about as far as the supercell reaches, yet its bond to one B, which is 6.6 Å from the defect, goes from 2.93 to 3.07 Å. So the distortion may be that of the defect and its copies together, and a lone one's may differ. A learned potential (PET-OMat) gave DFT its first guess, and found no other low minimum by pushing the atoms around this pair, leaving aside any in which it goes back. B–La1 (2.93 Å) and B–La2 (3.00 Å) don't count, since on relaxing one of the two atoms goes back to its own site. But the exchange of B–La1 (2.93 Å) then leaves another defect, with an atom of B 1.1 Å from the nearest B site. That takes only about 5.7 eV, on the relaxation's k-points and with no further check, so the crystal may disorder more easily than its swap suggests. A further pair was relaxed only with that potential, which puts B–La2 (4.02 Å) higher, though it can misrank them."]}, "run_times": {"this_property": ["The learned potential PET-OMat, relaxations of a supercell with an antisite pair, 2 runs (72 atoms, 2 defect positions): 37 to 99 s each on 16 vCPUs (AMD EPYC).", "r²SCAN relaxation in a fixed cell, 4 runs (72 atoms, 16 k-points): from 48 s (5 steps) to 2.3 min (17 steps) on 16 vCPUs (AMD EPYC), summing to 6.0 min.", "r²SCAN single point, 2 runs: 7 s (9 atoms, 1,152 k-points) and 3.3 min (72 atoms, 144 k-points) on 16 vCPUs (AMD EPYC).", "r²SCAN single point (9 atoms, 128 k-points): 5 s on 4 vCPUs (AMD EPYC).", "Together these used 3.1 vCPU-hours.", "Its runs, timed or not, include those on the perfect crystal."]}}